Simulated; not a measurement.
{"formula": "MgCr2Se4", "space_group": "Fd-3m", "property": "phonon spectrum", "method": {"name": "harmonic phonons by finite displacements in r²SCAN", "program": "The DFT code for the forces and phonopy 4.13 for the interpolation, with our own scripts for the force constants and sums", "known_error": "In our tests of r²SCAN on magnetic insulators, mostly with a U, the highest optical frequency at Γ, without any longitudinal shift, was typically 1% from the measured one and at worst 35% (17 crystals), and the entropy, which lacks the spins' part, up to 22% too low (4)."}, "notes": ["The force constants are from frozen waves at 3 distinct wavevectors, on a superlattice that is at least 15 Å across.", "The LO–TO splitting is from Born charges and ε∞ found by perturbation theory with PBEsol+U, on the crystal as relaxed in PBEsol+U, with a U of 2.8 eV on Cr, so the longitudinal modes and the highest frequency are less sure than the rest.", "The optical frequencies at Γ are without the shift of the longitudinal modes.", "The sums over the modes are given whether or not the crystal survives to each temperature, and leave out anharmonicity, thermal expansion and the spins' part.", "An instability between the calculated wavevectors could be missed, as could a weak one to a uniform strain.", "The Debye temperature is that of a Debye spectrum with the same mean frequency, and can lie far from the usual one, which rests on the sound waves.", "The dispersion's lines are in the reciprocal axes of the conventional cell, and run from Γ up to the wave that doubles the primitive cell. A point with * is interpolated, which is least sure for the lowest branches, and can make a real mode imaginary. At ζ = 0 the longitudinal modes have their shift for that direction.", "The remaining notes are on the crystal's structure and ground state.", "r²SCAN can choose the wrong magnetic order, or give one to a crystal that really has none."], "caution": "The crystal's structure or ground state is in some doubt; see the notes after the results.", "values": {"has_imaginary_modes": false, "highest_frequency_cm-1": 315, "optical_frequencies_at_gamma_cm-1": [90, 90, 90, 111, 111, 111, 129, 129, 129, 136, 136, 136, 145, 145, 146, 146, 174, 174, 174, 205, 226, 230, 230, 238, 238, 238, 247, 247, 247, 281, 281, 281, 288, 288, 288, 289, 296, 296, 296], "highest_longitudinal_frequency_at_gamma_cm-1": 304, "frequencies_at_zone_boundary_cm-1": {"L": [48, 48, 78, 78, 81, 110, 115, 115, 119, 122, 122, 140, 142, 142, 146, 151, 151, 156, 156, 159, 166, 166, 190, 200, 232, 233, 233, 244, 244, 246, 246, 264, 264, 270, 271, 285, 287, 287, 288, 288, 296, 315], "X": [66, 66, 76, 76, 109, 109, 112, 112, 115, 115, 131, 131, 148, 148, 148, 148, 156, 156, 158, 158, 163, 163, 188, 188, 232, 232, 238, 238, 254, 254, 255, 255, 265, 265, 270, 270, 284, 284, 290, 290, 303, 303]}, "dispersion_cm-1": {"(ζ, 0, 0)": {"ζ = 0": [0, 0, 0, 90, 90, 90, 111, 111, 112, 129, 129, 129, 136, 136, 136, 145, 145, 146, 146, 174, 174, 174, 205, 226, 230, 230, 237, 237, 237, 247, 247, 251, 281, 281, 284, 288, 288, 289, 296, 296, 296, 304], "ζ = 1/2*": [43, 43, 66, 85, 85, 99, 112, 112, 117, 125, 129, 130, 130, 145, 145, 147, 147, 150, 158, 167, 167, 167, 199, 205, 230, 234, 236, 238, 238, 250, 250, 260, 276, 276, 278, 281, 286, 286, 292, 292, 298, 305], "ζ = 1": [66, 66, 76, 76, 109, 109, 112, 112, 115, 115, 131, 131, 148, 148, 148, 148, 156, 156, 158, 158, 163, 163, 188, 188, 232, 232, 238, 238, 254, 254, 255, 255, 265, 265, 270, 270, 284, 284, 290, 290, 303, 303]}, "(ζ, ζ, 0)": {"ζ = 0": [0, 0, 0, 90, 90, 90, 111, 111, 112, 129, 129, 129, 136, 136, 136, 145, 145, 146, 146, 174, 174, 174, 205, 226, 230, 230, 237, 237, 237, 247, 247, 251, 281, 281, 284, 288, 288, 289, 296, 296, 296, 304], "ζ = 1/2*": [45, 61, 78, 81, 88, 100, 106, 113, 116, 126, 128, 141, 142, 144, 145, 151, 152, 152, 157, 157, 164, 167, 196, 196, 232, 232, 233, 242, 245, 246, 252, 263, 265, 269, 275, 282, 285, 289, 290, 290, 296, 309], "ζ = 1": [66, 66, 76, 76, 109, 109, 112, 112, 115, 115, 131, 131, 148, 148, 148, 148, 156, 156, 158, 158, 163, 163, 188, 188, 232, 232, 238, 238, 254, 254, 255, 255, 265, 265, 270, 270, 284, 284, 290, 290, 303, 303]}, "(ζ, ζ, ζ)": {"ζ = 0": [0, 0, 0, 90, 90, 90, 111, 111, 112, 129, 129, 129, 136, 136, 136, 145, 145, 146, 146, 174, 174, 174, 205, 226, 230, 230, 237, 237, 237, 247, 247, 251, 281, 281, 284, 288, 288, 289, 296, 296, 296, 304], "ζ = 1/4*": [30, 30, 67, 85, 88, 88, 113, 113, 121, 122, 122, 134, 139, 139, 141, 148, 148, 153, 153, 165, 170, 170, 201, 210, 231, 231, 235, 239, 239, 248, 248, 261, 275, 275, 281, 286, 286, 286, 293, 293, 296, 309], "ζ = 1/2": [48, 48, 78, 78, 81, 110, 115, 115, 119, 122, 122, 140, 142, 142, 146, 151, 151, 156, 156, 159, 166, 166, 190, 200, 232, 233, 233, 244, 244, 246, 246, 264, 264, 270, 271, 285, 287, 287, 288, 288, 296, 315]}}, "density_of_states": {"bin_width_cm-1": 20, "percent_of_modes": [0, 1, 3, 5, 5, 8, 9, 16, 6, 4, 1, 8, 9, 9, 13, 3]}, "mean_frequency_cm-1": 188, "mean_frequency_by_element_cm-1": {"Mg": 250, "Cr": 224, "Se": 155}, "debye_temperature_of_the_mean_frequency_K": 361, "widest_gap_cm-1": 14, "branch_groups": [{"branches": 22, "range_cm-1": [0, 174], "kinetic_energy_percent": {"Se": 83, "Cr": 10}}, {"branches": 20, "range_cm-1": [188, 315], "kinetic_energy_percent": {"Cr": 49, "Se": 29, "Mg": 23}}], "zero_point_energy_meV_per_atom": 35.0, "vibrational_free_energy_meV_per_atom": {"50 K": 35, "100 K": 32, "200 K": 15, "298 K": -12, "600 K": -137, "1000 K": -363}, "vibrational_entropy_J_per_K_mol_atoms": {"50 K": 2.6, "100 K": 9.4, "200 K": 21.9, "298 K": 30.8, "600 K": 47.5, "1000 K": 60.1}, "isochoric_heat_capacity_J_per_K_mol_atoms": {"50 K": 5.8, "100 K": 14.2, "200 K": 21.1, "298 K": 23.1, "600 K": 24.5, "1000 K": 24.8}, "isochoric_specific_heat_at_298_K_J_per_g_K": 0.364, "mean_on_site_force_constant_N_per_m": {"Mg": 97, "Cr": 167, "Se": 129}, "rms_displacement_along_one_axis_at_298_K_Å": {"Mg": 0.099, "Cr": 0.084, "Se": 0.088}, "rms_displacement_along_one_axis_at_0_K_Å": {"Mg": 0.057, "Cr": 0.042, "Se": 0.041}}, "structure": {"origin_choice": 2, "cell": {"a": 10.717}, "sites": [["Mg", "8a", 0.125, 0.125, 0.125], ["Cr", "16d", 0.5, 0.5, 0.5], ["Se", "32e", 0.2623, 0.2623, 0.2623]], "relaxed_in": "r²SCAN", "starting_structure": "a calculated one from the Materials Project"}, "ground_state": {"method": "r²SCAN", "program": "dft", "energy_above_hull_meV_per_atom": 0, "magnetic_order": "ferromagnetic"}, "notes_on_the_results": {"notes": ["The zone's boundary is listed only where a wave doubles the cell. The softest mode there has 74% of its kinetic energy on Se and 23% on Cr, and moves the atoms mostly across the wavevector.", "The forces are those of its calculated ferromagnetic order at 0 K.", "The remaining notes are on the crystal's structure and ground state.", "Without a U, the gap in r²SCAN of a compound with moments on an open d shell can be several times too narrow."]}, "run_times": {"this_property": ["r²SCAN single point (14 atoms, 4×4×4 k-mesh, spin-polarised): 22 s on 4 vCPUs (AMD EPYC).", "r²SCAN single point, 14 runs (spin-polarised): from 22 s (14 atoms, 4×4×4 k-mesh) to 59 s (28 atoms, 32 k-points) on 16 vCPUs (AMD EPYC), summing to 11 min.", "PBEsol+U single point, 3 runs (14 atoms, spin-polarised): from 8 s (3×3×3 k-mesh) to 16 s (128 k-points) on 4 vCPUs (AMD EPYC), summing to 35 s.", "PBEsol+U relaxation (14 atoms, 4×4×4 k-mesh, spin-polarised, 5 steps): 21 s on 4 vCPUs (AMD EPYC).", "PBEsol+U single point with band energies, 3 runs (14 atoms, 5×5×5 k-mesh, spin-polarised): from 18 s (bands at 17 k-points) to 25 s (bands at 33 k-points) on 4 vCPUs (AMD EPYC), summing to 61 s.", "PBEsol+U DFPT permittivity and Born charges with their ground state (14 atoms, 4×4×4 k-mesh, further k-points of its own for the field's response, spin-polarised): 33 s on 16 vCPUs (AMD EPYC).", "phonopy, phonon spectrum and thermal properties from given force constants (14 atoms): 4 s on 4 vCPUs (AMD EPYC).", "phonopy, phonon density of states from given force constants (14 atoms): 3 s on 4 vCPUs (AMD EPYC).", "phonopy, phonon dispersion from given force constants (14 atoms): 2 s on 4 vCPUs (AMD EPYC).", "Together these used 3.2 vCPU-hours."]}}